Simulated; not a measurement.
{"formula": "BaNb4O11", "space_group": "P6_322", "property": "Seebeck coefficient against doping and temperature", "of": {"carriers": "electrons"}, "method": {"name": "Boltzmann equation at a constant relaxation time, on r²SCAN's bands with spin–orbit coupling", "program": "The DFT code and BoltzTraP2 26.3.1", "known_error": "In our only tests with gaps over 1 eV in r²SCAN, on three oxides and TiCoSb, whose gaps reach 2.2 eV, it fell short of all 14 measured coefficients, typically by a third. Our checks add no k-points between the lines that a note describes, so a value can occasionally be off by several times what they show, above all where many bands cross near an edge, as in a supercell."}, "notes": ["Each mass is that of one parabolic band with as many electrons and the same conductivity or Seebeck coefficient.", "The values without an axis are for grains of all orientations side by side.", "While one sign of carrier conducts, the coefficient depends on how the relaxation time changes with energy, and not on its length. The second set of values has scattering in proportion to the density of states, which in doped crystals missed measurements by more, nearly always falling short, and sometimes had the wrong sign.", "Doping only moves the Fermi level in the static crystal's bands, which is crude at 10²¹ per cm³. Phonon drag and polarons are left out, and whether the crystal can be so doped or so heated isn't calculated.", "The remaining notes are on the crystal's structure and ground state.", "In a wide-gap oxide of Ti, V, Nb, Ta, Mo or W, the gap in r²SCAN is typically 0 to 15% below the measured edge of absorption, by our tests."], "caution": "Some of these results are doubtful; see the notes after them.", "structure": {"cell": {"a": 6.335, "c": 12.458}, "sites": [["Ba", "2c", "1/3", "2/3", 0.25], ["Nb", "2d", "1/3", "2/3", 0.75], ["Nb", "6g", 0.6474, 0, 0], ["O", "4f", "1/3", "2/3", 0.0329], ["O", "6g", 0.2405, 0, 0], ["O", "12i", 0.0716, 0.437, 0.6519]], "relaxed_in": "r²SCAN", "starting_structure": "a calculated one from the Materials Project"}, "values": {"net_doping_per_cm3": [1e+18, 1e+19, 1e+20, 1e+21], "seebeck_coefficient_microvolt_per_K": {"300 K": [-655, -457, -268, -115], "600 K": [-756, -558, -361, -172], "900 K": [-801, -602, -404, -210]}, "seebeck_coefficient_with_scattering_by_density_of_states_microvolt_per_K": {"300 K": [-566, -368, -177, -39], "600 K": [-690, -492, -296, -128], "900 K": [-764, -565, -369, -188]}, "seebeck_coefficient_by_axis_microvolt_per_K": {"a": {"300 K": [-657, -459, -268, -109], "600 K": [-754, -556, -359, -170], "900 K": [-797, -598, -400, -206]}, "c": {"300 K": [-654, -456, -267, -117], "600 K": [-757, -558, -361, -173], "900 K": [-802, -604, -406, -212]}}, "conductivity_over_relaxation_time_1e18_per_ohm_m_s": {"300 K": [0.012, 0.12, 1.1, 8.0], "600 K": [0.0071, 0.071, 0.69, 5.9], "900 K": [0.0054, 0.054, 0.53, 4.8]}, "conductivity_over_relaxation_time_by_axis_1e18_per_ohm_m_s": {"a": {"300 K": [0.0057, 0.056, 0.53, 3.8], "600 K": [0.0033, 0.033, 0.33, 2.8], "900 K": [0.0025, 0.025, 0.25, 2.2]}, "c": {"300 K": [0.025, 0.25, 2.3, 17], "600 K": [0.015, 0.15, 1.4, 12], "900 K": [0.011, 0.11, 1.1, 10]}}, "fermi_level_above_the_conduction_band_bottom_eV": {"300 K": [-0.13, -0.07, -0.01, 0.07], "600 K": [-0.34, -0.22, -0.1, 0.03], "900 K": [-0.57, -0.39, -0.21, -0.02]}, "conductivity_mass_in_electron_masses": {"300 K": [2.3, 2.4, 2.5, 3.5], "600 K": [4.0, 4.0, 4.1, 4.8], "900 K": [5.2, 5.2, 5.3, 5.8]}, "seebeck_mass_in_electron_masses": {"300 K": [3.5, 3.5, 3.6, 4.3], "600 K": [3.8, 3.8, 3.8, 3.8], "900 K": [3.6, 3.6, 3.6, 3.5]}, "highest_power_factor_over_relaxation_time_1e10_W_per_m_K2_s": {"300 K": 11, "600 K": 18, "900 K": 21}, "doping_at_that_power_factor_per_cm3": {"300 K": 6e+20, "600 K": 9e+20, "900 K": 1e+21}, "seebeck_coefficient_at_that_power_factor_microvolt_per_K": {"300 K": -149, "600 K": -181, "900 K": -210}, "gap_of_these_bands_eV": 3.11}, "ground_state": {"method": "r²SCAN", "program": "dft", "energy_above_hull_meV_per_atom": 22, "magnetic_order": "none"}, "notes_on_the_results": {"notes": ["The bands have a gap of 3.11 eV, against a gap of 3.18 eV without spin–orbit coupling.", "The sums count the calculated bands' states within 1.2 eV of the band edges, with BoltzTraP2's limit on the Fermi function's argument (fd._FD_XMAX) set to 60. For the second set, our script finds the mean squared velocity at each energy in bins of 0.005 meV, on up to eight randomly shifted k-meshes.", "BoltzTraP2 interpolated the bands from 175 k-points that symmetry leaves distinct, and misses further points near the edges by about 2 meV. The crystal's lattice planes lie up to 12.5 Å apart, so each k-point near a band edge was put on a line of 12 across the zone, at right angles to those planes. As a check, the sums were repeated with lines of half as many, and with a Fourier series that is smoother from one line to the next, each time with other random shifts. That changes the given tables of Seebeck coefficients and conductivities by 4% or less, with a coefficient's size taken as at least 86 μV/K and at most 500.", "The highest power factor is sought among the dopings of 10¹⁷ to 10²¹ per cm³ that give the coefficient the carriers' own sign, and leave the Fermi level within 0.5 eV of the gap. At 900 K it is still rising at one of those limits."]}, "run_times": {"this_property": ["r²SCAN+SOC single point with band energies, 3 runs (32 atoms, 32 k-points): from 37 s (bands at 14 k-points) to 91 s (bands at 63 k-points) on 16 vCPUs (AMD EPYC), summing to 3.0 min.", "r²SCAN+SOC single point with band energies (32 atoms, 32 k-points, bands at 120 k-points): 5.8 min on 16 vCPUs (Intel Xeon).", "BoltzTraP2, band interpolation and Boltzmann transport, 3 runs (32 atoms, 66 bands): from 40 s (142 irreducible k-points) to 46 s (175 irreducible k-points) on 4 vCPUs (AMD EPYC), summing to 2.2 min.", "Together these used 2.5 vCPU-hours."]}}